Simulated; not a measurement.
{"material": "WSTe on PtS₂", "family": "stacked monolayers of transition-metal dichalcogenides", "design": {"first": "PtS2", "second": "WSTe"}, "what": "The band offsets of one monolayer on another. The barrier for an electron is the second sheet's conduction edge less the first's, and for a hole the first's valence edge less the second's. Where a sheet's two faces are of different elements, the one named last faces the other sheet. A polar sheet's free structure may be given either way up. No sheet's stability was tested. Structures are Cartesian, in Å.", "method": "Each free sheet is relaxed in r²SCAN+rVV10 within its structure type, after a rough relaxation in PBEsol. Its band edges against the vacuum are HSE06's, with r²SCAN's shift by spin–orbit coupling. A slightly strained common cell, relaxed in r²SCAN+rVV10, adds the dipole that joining makes. It stands for a twisted or incommensurate stack, on which the spacing and binding depend. The sheets' mixing of states and screening of each other are left out, as are excitons, and an alloy is one ordered cell. All is in VASP, without spin polarisation.", "check_against_measurements": {"summary": "Five measured barriers for electrons, all between dichalcogenides of Mo, W or Pt, were missed by 0.07 eV on average, and the difference between two that share a sheet by 0.13 eV, against 0.29 for predicting no change. Three are differences of excitons' energies that neglect their binding, so are probably too small (Baranowski 2017, Catanzaro 2023, Zhao 2024), one is converted from a valence offset (Li 2021, with Goryca 2019's gaps), and the only one from tunnelling spectra was missed by 0.26 eV (Zhang 2025). No polar sheet, no sheet of Zr, Hf or Pd, and no gap or binding energy was checked.", "properties": {"barrier for electrons": {"bar": "missed, with only five measured junctions and four independent changes, where it asks for six of each (their error in a change was 0.13 eV, against 0.29 for predicting none)", "least_change_taken_as_resolved": "0.3 eV"}}, "failed": {"barrier for holes": "an error in a change of 1.12 eV, against a bar of 0.35 and 1.07 for predicting no change, mostly through three doubtful measurements among nine"}}, "caution": "Some of these results are doubtful; see the notes after them.", "first": {"name": "PtS2", "formula": "PtS2", "structure_type": "octahedra, like CdI₂", "edges_against_the_facing_vacuum_eV": {"r2SCAN": {"valence": -6.638, "conduction": -4.574}, "HSE06": {"valence": -7.033, "conduction": -4.344}, "HSE06_with_spin_orbit_shift": {"valence": -6.944, "conduction": -4.323}}, "edges_in_this_cell's_zone": ["0.49 Å⁻¹ from Γ", "0.46 Å⁻¹ from Γ"], "gap_eV": 2.621, "least_direct_gap_eV": 2.742, "vacuum_rise_from_far_to_facing_side_eV": -0.0, "before_relaxing": {"symbols": ["S", "Pt", "S"], "cell": [[3.4463, 0.0, 0.0], [-1.72315, 2.984583, 0.0], [0.0, 0.0, 16.719636]], "positions": [[-0.0, 1.989722, 7.0], [0.0, 0.0, 8.359818], [1.72315, 0.994861, 9.719636]]}, "relaxed": {"symbols": ["S", "Pt", "S"], "cell": [[3.526141, 0.0, 0.0], [-1.76307, 3.053728, 0.0], [0.0, 0.0, 16.491463]], "positions": [[-0.0, 2.035818, 7.0], [-0.0, 0.0, 8.245732], [1.76307, 1.017909, 9.491463]]}}, "second": {"name": "WSTe", "formula": "WTeS", "structure_type": "trigonal prisms, like MoS₂", "edges_against_the_facing_vacuum_eV": {"r2SCAN": {"valence": -4.419, "conduction": -3.064}, "HSE06": {"valence": -4.64, "conduction": -2.903}, "HSE06_with_spin_orbit_shift": {"valence": -4.597, "conduction": -2.948}}, "edges_in_this_cell's_zone": ["0.06 Å⁻¹ from Γ", "K"], "gap_eV": 1.649, "least_direct_gap_eV": 1.746, "vacuum_rise_from_far_to_facing_side_eV": -1.481, "before_relaxing": {"symbols": ["S", "W", "Te"], "cell": [[3.1702, 0.0, 0.0], [-1.5851, 2.745474, 0.0], [0.0, 0.0, 17.635568]], "positions": [[0.0, 1.830316, 7.0], [0.0, 0.0, 8.583144], [0.0, 1.830316, 10.635568]]}, "relaxed": {"symbols": ["S", "W", "Te"], "cell": [[3.349885, 0.0, 0.0], [-1.674943, 2.901086, 0.0], [0.0, 0.0, 17.371237]], "positions": [[-0.0, 1.934057, 7.0], [-0.0, 0.0, 8.476005], [-0.0, 1.934057, 10.371237]]}}, "alignment": "type II, with electrons in PtS₂ and holes in WSTe, 0.50 eV apart", "barriers_from_first_into_second_eV": {"electron": 1.149, "hole": -2.12}, "stack": {"principal_strains": [[-0.0056, -0.0056], [0.0057, 0.0057]], "spacing_A": 3.615, "rigid_binding_meV_per_A2": 16.75, "rise_of_second_sheet_by_the_dipole_eV": -0.227, "before_relaxing": {"symbols": ["S", "Pt", "S", "S", "Pt", "S", "S", "Pt", "S", "S", "Pt", "S", "S", "Pt", "S", "S", "Pt", "S", "S", "Pt", "S", "S", "Pt", "S", "S", "Pt", "S", "S", "Pt", "S", "S", "Pt", "S", "S", "Pt", "S", "S", "W", "Te", "S", "W", "Te", "S", "W", "Te", "S", "W", "Te", "S", "W", "Te", "S", "W", "Te", "S", "W", "Te", "S", "W", "Te", "S", "W", "Te", "S", "W", "Te", "S", "W", "Te", "S", "W", "Te", "S", "W", "Te"], "cell": [[12.146739, 0.0, 0.0], [-6.073368, 10.519386, 0.0], [0.0, 0.0, 23.3547]], "positions": [[4.048913, 7.012925, 7.0], [3.036685, 8.766155, 8.245732], [2.024457, 7.012925, 9.491463], [7.085598, 5.259694, 7.0], [6.07337, 7.012924, 8.245732], [5.061142, 5.259694, 9.491463], [-2.024456, 7.012925, 7.0], [-3.036684, 8.766155, 8.245732], [-4.048912, 7.012925, 9.491463], [1.012229, 5.259694, 7.0], [1e-06, 7.012924, 8.245732], [-1.012227, 5.259694, 9.491463], [4.048913, 3.506463, 7.0], [3.036685, 5.259693, 8.245732], [2.024457, 3.506463, 9.491463], [7.085598, 1.753232, 7.0], [6.07337, 3.506462, 8.245732], [5.061142, 1.753232, 9.491463], [10.122282, 1e-06, 7.0], [9.110054, 1.753231, 8.245732], [8.097826, 1e-06, 9.491463], [-2.024456, 3.506463, 7.0], [-3.036684, 5.259693, 8.245732], [8.097826, 3.506463, 9.491463], [1.012228, 1.753232, 7.0], [0.0, 3.506462, 8.245732], [-1.012228, 1.753232, 9.491463], [4.048913, 1e-06, 7.0], [3.036685, 1.753231, 8.245732], [2.024457, 1e-06, 9.491463], [1.012229, 8.766156, 7.0], [6.073369, 0.0, 8.245732], [-1.012227, 8.766156, 9.491463], [-5.06114, 8.766156, 7.0], [0.0, 0.0, 8.245732], [5.061142, 8.766156, 9.491463], [8.719281, 1.248912, 16.3547], [10.120827, 2.597551, 14.878695], [8.719281, 1.248912, 12.983463], [6.38337, 3.676462, 16.3547], [7.784916, 5.025101, 14.878695], [6.38337, 3.676462, 12.983463], [5.449005, 0.439728, 16.3547], [6.850552, 1.788367, 14.878695], [5.449005, 0.439728, 12.983463], [4.047459, 6.104013, 16.3547], [5.449005, 7.452652, 14.878695], [4.047459, 6.104013, 12.983463], [3.113094, 2.867279, 16.3547], [4.514641, 4.215918, 14.878695], [3.113094, 2.867279, 12.983463], [-3.894639, 10.149931, 16.3547], [3.580276, 0.979184, 14.878695], [-3.894639, 10.149931, 12.983463], [1.711547, 8.531564, 16.3547], [3.113094, 9.880203, 14.878695], [1.711547, 8.531564, 12.983463], [0.777183, 5.29483, 16.3547], [2.17873, 6.643468, 14.878695], [0.777183, 5.29483, 12.983463], [-0.157182, 2.058095, 16.3547], [1.244365, 3.406734, 14.878695], [-0.157182, 2.058095, 12.983463], [4.981823, 9.340747, 16.3547], [0.31, 0.17, 14.878695], [4.981823, 9.340747, 12.983463], [-1.558728, 7.72238, 16.3547], [-0.157182, 9.071019, 14.878695], [-1.558728, 7.72238, 12.983463], [9.653645, 4.485646, 16.3547], [-1.091546, 5.834285, 14.878695], [9.653645, 4.485646, 12.983463], [7.317734, 6.913197, 16.3547], [-3.427457, 8.261835, 14.878695], [7.317734, 6.913197, 12.983463]]}, "relaxed": {"symbols": ["S", "Pt", "S", "S", "Pt", "S", "S", "Pt", "S", "S", "Pt", "S", "S", "Pt", "S", "S", "Pt", "S", "S", "Pt", "S", "S", "Pt", "S", "S", "Pt", "S", "S", "Pt", "S", "S", "Pt", "S", "S", "Pt", "S", "S", "W", "Te", "S", "W", "Te", "S", "W", "Te", "S", "W", "Te", "S", "W", "Te", "S", "W", "Te", "S", "W", "Te", "S", "W", "Te", "S", "W", "Te", "S", "W", "Te", "S", "W", "Te", "S", "W", "Te", "S", "W", "Te"], "cell": [[12.146739, 0.0, 0.0], [-6.073368, 10.519386, 0.0], [0.0, 0.0, 23.486976]], "positions": [[4.048992, 7.012339, 7.001077], [3.035914, 8.765479, 8.256305], [2.025134, 7.01086, 9.515575], [7.086442, 5.259005, 7.00036], [6.073765, 7.012217, 8.255035], [5.063675, 5.256688, 9.513346], [-2.024213, 7.012585, 7.001103], [-3.035876, 8.766269, 8.255128], [-4.044804, 7.013359, 9.508798], [1.012432, 5.259687, 7.001391], [0.00017, 7.012796, 8.25793], [-1.01216, 5.261019, 9.515466], [4.049302, 3.507064, 7.000541], [3.036348, 5.260077, 8.260387], [2.02112, 3.507324, 9.513481], [7.085221, 1.753204, 7.0], [6.073632, 3.506454, 8.255311], [5.061085, 1.756263, 9.513561], [10.121627, -0.000257, 7.000727], [9.109384, 1.752866, 8.255241], [8.097239, -0.001309, 9.513634], [-2.024945, 3.506151, 7.000619], [-3.035653, 5.259249, 8.259022], [8.097542, 3.505451, 9.514872], [1.011838, 1.753381, 7.001039], [-0.000162, 3.506937, 8.256909], [-1.017562, 1.752667, 9.509986], [4.049367, 0.00083, 7.000699], [3.036748, 1.754196, 8.255272], [2.02392, 0.00316, 9.505639], [1.011809, 8.76656, 7.000984], [6.073148, -9.3e-05, 8.258831], [-1.009499, 8.769721, 9.512584], [-5.061014, 8.766116, 7.001038], [-0.000482, 7.2e-05, 8.257539], [5.061393, 8.761616, 9.507078], [8.719497, 1.248702, 16.486187], [10.121217, 2.598055, 15.015242], [8.72107, 1.25136, 13.125494], [6.382965, 3.675939, 16.485668], [7.783977, 5.024292, 15.015621], [6.381913, 3.676764, 13.124256], [5.449803, 0.440055, 16.485495], [6.850792, 1.788741, 15.014525], [5.449498, 0.436305, 13.125657], [4.046574, 6.105178, 16.485779], [5.447039, 7.453076, 15.017842], [4.044877, 6.106711, 13.125895], [3.113729, 2.867265, 16.485427], [4.515239, 4.216393, 15.015379], [3.115561, 2.865685, 13.126622], [-3.894906, 10.149251, 16.486554], [3.58152, 0.978882, 15.017348], [-3.893688, 10.146864, 13.134943], [1.711631, 8.531088, 16.484848], [3.111847, 9.881079, 15.016397], [1.71045, 8.532844, 13.124643], [0.778009, 5.295892, 16.4855], [2.178412, 6.643867, 15.01495], [0.77832, 5.294829, 13.12332], [-0.157571, 2.058357, 16.485415], [1.246122, 3.407535, 15.016403], [-0.151807, 2.05961, 13.129916], [4.980438, 9.340342, 16.486976], [0.310351, 0.170538, 15.019533], [4.981506, 9.345118, 13.133071], [-1.558119, 7.722336, 16.485758], [-0.157385, 9.070574, 15.015247], [-1.560781, 7.718282, 13.126993], [-2.492763, 4.485137, 16.485229], [-1.091315, 5.833241, 15.01587], [-2.49306, 4.485776, 13.124822], [7.317781, 6.91337, 16.485627], [-3.427935, 8.260134, 15.018588], [7.312797, 6.913228, 13.131166]]}}, "notes_on_the_results": {"warnings": ["Whatever its alignment is said to be, the junction has next to no gap, by HSE06's or r²SCAN's edges or at the k-points of the strained stack. Electrons can then cross between the sheets, which the stack's coarse k-mesh counts badly, so the dipole, the barriers and the type of alignment are unreliable."]}, "run_times": ["r²SCAN+rVV10 relaxation of a free sheet in VASP, on 9×9 k-points (3 atoms): 196 s on 16 vCPUs (Intel Xeon).", "r²SCAN and HSE06 bands of a free sheet in VASP, on 18×18 k-points, 2 runs (3 atoms): 285 to 421 s each on 16 vCPUs (AMD EPYC).", "r²SCAN bands of a free sheet with spin–orbit coupling in VASP, on 36×36 k-points, 2 runs (3 atoms): 313 to 406 s each on 16 vCPUs (AMD EPYC, Intel Xeon).", "r²SCAN+rVV10 relaxation of a free sheet in VASP, on 10×10 k-points (3 atoms): 247 s on 16 vCPUs (Intel Xeon).", "r²SCAN+rVV10 search for the stack's spacing in VASP, on 2×2 k-points (75 atoms): 1,340 s on 60 vCPUs (Intel Xeon).", "r²SCAN+rVV10 relaxation of the stack in VASP, on 2×2 k-points (75 atoms): 1,240 s on 60 vCPUs (Intel Xeon).", "r²SCAN+rVV10 energy and dipole of the stack in VASP, on 2×2 k-points (75 atoms): 568 s on 60 vCPUs (Intel Xeon).", "r²SCAN+rVV10 energy and dipole of the stack's lower sheet in VASP, on 2×2 k-points (36 atoms): 197 s on 60 vCPUs (Intel Xeon).", "r²SCAN+rVV10 energy and dipole of the stack's upper sheet in VASP, on 2×2 k-points (39 atoms): 366 s on 60 vCPUs (Intel Xeon)."]}